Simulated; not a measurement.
{"formula": "Cs3Ge2BO7", "space_group": "C2/c", "property": "relaxed structure and formation energy", "method": {"name": "r²SCAN", "program": "dft", "known_error": "On oxides and halides in our tests, it missed measured formation enthalpies by 0.07 eV per atom and volumes by 1% on average. Its competing phases and elements may have used any of our builds. Put on one zero, their energies agreed within 0.13 meV per atom in nine of ten, but about one magnetic run in fifty ended in another state."}, "notes": ["A learned potential took the relaxation's first steps, and DFT finished it. No distortion of lower symmetry was looked for, except any that an order of spins or orbitals brings, so the crystal may be unstable against one.", "The hull is built from a list of measured and predicted phases of these elements, in the same method. Most of those were relaxed by a learned potential and then loosely by DFT, which in a few left the potential's cell as it was.", "A label such as Cs1 counts that element's sites, in the structure's order.", "The formation energy is relative to bcc Cs, diamond Ge, α-rhombohedral B and O₂ molecules.", "Our list of phases has no other structure of this formula, so none was compared.", "The gap in r²SCAN is typically 20 to 30% too narrow, by our tests."], "values": {"formation_energy_eV_per_atom": -2.087, "energy_above_hull_meV_per_atom": 0, "cohesive_energy_eV_per_atom": 4.85, "band_gap_eV": 4.52, "gap_is_direct": false, "least_direct_gap_eV": 4.56, "density_g_per_cm3": 4.67, "volume_Å3_per_atom": 18.26, "magnetic_order": "none", "dimensions_of_bonding": 3, "is_polar": false, "nearest_neighbours_Å": {"B–O": 1.48, "Ge–O": 1.71, "Cs–O": 3.01}, "neighbours": {"Cs1": "10 O (6 at 3.05 to 3.18 and 4 at 3.64 to 3.65 Å) and 2 Ge at 3.54 Å", "Cs2": "9 O at 3.01 to 3.57 Å", "Ge": "4 O at 1.71 to 1.80 Å [GeO₄ tetrahedron, angles 105 to 114°]", "B": "4 O at 1.48 Å", "O1": "2 Ge at 1.80 Å (121° apart) and 4 Cs (2 at 3.25 and 2 at 3.44 Å)", "O2": "1 B at 1.48 Å, 1 Ge at 1.77 Å (B–O–Ge 127°) and 4 Cs (2 at 3.20, 1 at 3.57 and 1 at 3.64 Å)", "O3": "1 B at 1.48 Å, 1 Ge at 1.76 Å (B–O–Ge 131°) and 3 Cs (1 at 3.18, 1 at 3.32 and 1 at 3.65 Å)", "O4": "1 Ge at 1.71 Å and 5 Cs at 3.01 to 3.21 Å"}, "shortest_distances_of_other_pairs_Å": {"Ge–Ge": 3.12, "Cs–B": 3.47, "Cs–Cs": 3.73}, "lowest_mixture_of_other_formulas": [{"formula": "Cs4Ge3O8", "space_group": "P-1", "share_of_atoms": 0.641, "formation_energy_eV_per_atom": -1.919, "structure_is_by_analogy": true}, {"formula": "Cs4Ge3B6O17", "space_group": "Cc", "share_of_atoms": 0.256, "formation_energy_eV_per_atom": -2.341, "structure_is_by_analogy": true}, {"formula": "CsBO2", "space_group": "R-3c", "share_of_atoms": 0.103, "formation_energy_eV_per_atom": -2.429, "structure_is_from": "the Materials Project"}], "energy_above_that_mixture_meV_per_atom": -7}, "structure": {"cell": {"a": 9.716, "b": 16.52, "c": 7.386, "beta": 126.8}, "sites": [["Cs", "4e", 0, 0.0164, 0.25], ["Cs", "8f", 0.2111, 0.1926, 0.723], ["Ge", "8f", 0.1472, 0.408, 0.7224], ["B", "4e", 0, 0.4397, 0.25], ["O", "4e", 0, 0.6458, 0.25], ["O", "8f", 0.0832, 0.3847, 0.4482], ["O", "8f", 0.136, 0.4882, 0.2674], ["O", "8f", 0.1501, 0.1285, 0.08]], "relaxed_in": "r²SCAN", "before_relaxation": {"source": "a guess, made by putting other elements into another crystal's structure, and relaxing or resizing it with learned potentials", "space_group": "C2/c", "cell": {"a": 9.712, "b": 16.552, "c": 7.388, "beta": 126.89}, "sites": [["Cs", "4e", 0, 0.0173, 0.25], ["Cs", "8f", 0.2127, 0.1926, 0.7241], ["Ge", "8f", 0.1472, 0.4078, 0.7225], ["B", "4e", 0, 0.4402, 0.25], ["O", "4e", 0, 0.6462, 0.25], ["O", "8f", 0.0822, 0.3849, 0.4477], ["O", "8f", 0.1365, 0.4887, 0.2696], ["O", "8f", 0.1501, 0.1293, 0.0793]]}}, "notes_on_the_results": {"notes": ["Through its 4 O, Ge shares corners with 1 Ge (Ge–O–Ge 121°) and 2 B. Through its 4 O, B shares corners with 4 Ge. That count leaves out Cs.", "The relaxed crystal is itself among the listed phases, one built by analogy with a form of Cs₃AlGe₂O₇.", "No moments survive from a start with parallel spins.", "The band gap is indirect, from the zone-boundary point k = (0.5, 0.5, −0.5) to Γ. The least direct gap lies at Γ. Here k is in the reciprocal axes of the conventional cell."]}, "run_times": {"relaxation_and_ground_state": ["The learned potential PET-MAD, first guess at the structure, which DFT may not use (26 atoms): 17 s on 4 vCPUs (Intel Xeon).", "r²SCAN single point, 2 runs (26 atoms): 10 s (3×3×3 k-mesh, spin-polarised) and 16 s (90 k-points) on 16 vCPUs (Intel Xeon).", "r²SCAN relaxation (26 atoms, 3×3×3 k-mesh, 5 steps): 6 s on 16 vCPUs (AMD EPYC).", "r²SCAN single point with band energies, 2 runs (26 atoms, 3×3×3 k-mesh): 6 s (bands at 13 k-points) and 20 s (bands at 45 k-points) on 16 vCPUs (Intel Xeon).", "Together these used 17 vCPU-minutes."]}}